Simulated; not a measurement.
{"formula": "Sr8RhAu2In", "space_group": "P2/m", "property": "Mössbauer parameters", "of": {"nucleus": "197Au"}, "method": {"name": "r²SCAN", "program": "dft", "known_error": "Those of linear gold(I) were 11 to 38% too small, and those of square-planar gold(III) up to 1.9 mm/s off, most of all where the measured one is near zero."}, "notes": ["Spin–orbit coupling is left out, which can move the gradients at and beside Au and In. In our tests it moved some heavy elements' by next to nothing, and Bi's in Bi₂Se₃ by over half.", "The line was fitted to shifts from −1.47 to +2.45 mm/s, so one outside that range may be further off."], "structure": {"cell": {"a": 7.269, "b": 9.459, "c": 7.395, "beta": 91.54}, "sites": [["Sr", "2m", 0.2576, 0, 0.6861], ["Sr", "2n", 0.2795, 0.5, 0.658], ["Sr", "4o", 0.2239, 0.2219, 0.1701], ["Rh", "1a", 0, 0, 0], ["Au", "2l", 0.5, 0.2424, 0.5], ["In", "1b", 0, 0.5, 0]], "relaxed_in": "r²SCAN", "starting_structure": "a calculated one from the Alexandria database"}, "values": {"sites": {"Au": {"isomer_shift_mm_per_s": null, "quadrupole_splitting_mm_per_s": 0.64, "Vzz_1e21_V_per_m2": 6.01, "asymmetry": 0.17, "Vzz_axis": "towards a neighbouring Sr"}}}, "ground_state": {"method": "r²SCAN", "program": "dft", "energy_above_hull_meV_per_atom": 84, "magnetic_order": "none"}, "notes_on_the_results": {"notes": ["The parameters are for atoms at rest. Velocities are for the γ ray of 77.3 keV. The splitting has the sign of eQVzz, for the ground level's tabulated quadrupole moment Q of +547 mb (Stone, IAEA, INDC(NDS)-0833, 2021).", "At Au the isomer shift comes out as +8.28 mm/s.", "At Au, a coarser mesh of k-points changes the quadrupole splitting by 0.04 mm/s.", "By Löwdin's projections in the DFT code, Au's d orbitals hold 9.71 electrons, and dxy + dx²−y² − (dxz + dyz)/2 − dz² is +0.01, with z along the axis of Vzz. These counts move charge from anions to cations, so they compare only between sites with like neighbours, and to about 0.03 electron. A positive imbalance makes Vzz more positive, but uneven p orbitals, which aren't counted, often outweigh it.", "The isomer shift is against a source in Pt, from the density at the nucleus by a straight line that is fitted to the measured shifts of 12 sites. It misses those by nearly a fifth of their range, so the shift isn't given as a value."]}, "run_times": {"this_property": ["r²SCAN single point with electric field gradients (12 atoms, 392 k-points): 2.3 min on 4 vCPUs (Intel Xeon).", "r²SCAN single point with electric field gradients on a coarser k-mesh as a check (12 atoms, 200 k-points): 1.7 min on 4 vCPUs (Intel Xeon).", "r²SCAN single point (12 atoms, 200 k-points): 28 s on 16 vCPUs (AMD EPYC).", "Together these used 23 vCPU-minutes."]}}